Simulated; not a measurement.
{"formula": "Pb5Ga3F19", "space_group": "I4cm", "property": "refractive index and optical absorption", "method": {"name": "r²SCAN with spin–orbit coupling, by independent particles, with the shift that would give HSE06's gap without the coupling, and without excitons, local fields or phonons", "program": "dft", "known_error": "In our tests it missed 15 measured gaps of compounds of Tl, Pb or Bi by 0.4 eV on average, mostly too low, and eight refractive indices were 4% too high."}, "notes": ["Each transition is smeared by 0.1 eV, which limits how well an onset is placed.", "In our tests on five halides of Tl or Pb, HSE06's gap with the coupling was 0.4 to 1.0 eV narrower than the measured one.", "The remaining notes are on the crystal's structure and ground state.", "Without spin–orbit coupling, the gap in r²SCAN of a halide of Tl or Pb is typically about 10% too narrow.", "With spin–orbit coupling a gap in r²SCAN is usually too narrow, so it needn't be nearer the real one than the gap without."], "caution": "The crystal's structure or ground state is in some doubt; see the notes after the results.", "values": {"refractive_index_at_long_wavelengths": 1.7, "electronic_permittivity": 2.89, "refractive_index_at_589_nm": 1.72, "refractive_index_at_589_nm_by_polarisation": {"across c": 1.73, "along c": 1.71}, "birefringence_at_long_wavelengths": 0.022, "birefringence_at_589_nm": 0.024, "abbe_number": 41, "onset_of_direct_absorption_at_1_per_μm_eV": 5.92, "onset_above_band_gap_eV": 0.13, "onset_of_direct_absorption_at_10_per_μm_eV": 6.39, "direct_absorption_at_589_nm_per_μm": 0, "efficiency_of_an_ideal_solar_cell_0.5_μm_thick_by_direct_absorption_percent": 0.0}, "structure": {"cell": {"a": 14.256, "c": 7.688}, "sites": [["Pb", "4b", 0.5, 0, 0], ["Pb", "16d", 0.0742, 0.2237, 0.1002], ["Ga", "4a", 0, 0, 0.4361], ["Ga", "8c", 0.1601, 0.6601, 0.1503], ["F", "4a", 0, 0, 0.1902], ["F", "8c", 0.0748, 0.5748, 0.2502], ["F", "8c", 0.1185, 0.6185, 0.6112], ["F", "8c", 0.2459, 0.7459, 0.0623], ["F", "16d", 0.054, 0.1195, 0.4466], ["F", "16d", 0.0612, 0.3101, 0.4907], ["F", "16d", 0.1099, 0.2453, 0.7996]], "relaxed_in": "r²SCAN", "starting_structure": "a calculated one from the Materials Project"}, "ground_state": {"method": "r²SCAN", "program": "dft", "energy_above_hull_meV_per_atom": 0, "magnetic_order": "none"}, "notes_on_the_results": {"notes": ["Every transition is moved up by 0.89 eV, which without the coupling would make the least direct gap 6.36 eV, as in HSE06. The coupling narrows r²SCAN's least direct gap by 0.46 eV, to 5.01 eV, which the shift makes 5.89 eV. It narrows r²SCAN's band gap by 0.44 eV, and the same change turns the 6.23 eV in HSE06 into 5.79 eV.", "The polarisations' onsets lie close together: their spread, from where one reaches 1 per μm to where all do, is 0.05 eV.", "Up to 13 eV, the mean ε₂, smoothed by 0.1 eV, has peaks of 5.7 at 6.8 eV and 4.2 at 8.4 eV.", "Without the coupling, by the same functional and shift, absorption would reach 1 per μm at 6.46 eV, which is 0.23 eV above its band gap of 6.23 eV; the spread between polarisations would be 0.10 eV; the index at 589 nm would be 1.70; the Abbe number would be 46.8; a film's efficiency would be 0.0%.", "The remaining notes are on the crystal's structure and ground state.", "The ground state's band edges weren't searched for again with spin–orbit coupling, so its gap with that may be too wide."]}, "run_times": {"this_property": ["r²SCAN single point (54 atoms, 48 k-points): 34 s on 16 vCPUs (Intel Xeon).", "HSE06 single point with band energies (54 atoms, 3×3×3 k-mesh, bands at 3 k-points): 2.0 min on 32 vCPUs (Intel Xeon).", "r²SCAN+SOC single point with band energies (54 atoms, 3×3×3 k-mesh, with a search for the band edges over many further k-points): 2.0 min on 16 vCPUs (Intel Xeon).", "r²SCAN+SOC single point with independent-particle optics (54 atoms, 24 k-points, 648-point k-mesh for the optics, 814 bands): 80 min on 16 vCPUs (Intel Xeon).", "r²SCAN single point with independent-particle optics (54 atoms, 24 k-points, 648-point k-mesh for the optics, 407 bands): 5.0 min on 16 vCPUs (Intel Xeon).", "r²SCAN single point with independent-particle optics (54 atoms, 24 k-points, 407 bands, k·p interpolation between the k-points): 8.0 min on 4 vCPUs (Intel Xeon).", "Together these used 25 vCPU-hours."]}}